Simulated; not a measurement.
{"film": "amorphous LaAlO₃", "gas": "HF", "bond": "La–O", "reaction": "La–O + HF → La–F + H–O", "method": "Plane-wave PAW DFT in VASP 6.6.1, at Γ, in fixed periodic cells with one molecule and no spin. The learned potential PET-MAD, with D3(BJ), proposed paths from each bond's roomiest sides, chose the bonds that DFT repeats, and chose the optimiser's steps. r²SCAN+rVV10 converged every minimum and saddle on its own forces at 400 eV, and relaxed down both sides of each saddle. Vibrations, and the energies that an outcome or a doubt quotes, are also at those settings. The other energies are single points at those structures, at 600 eV and with harder PAW datasets for most non-metals, in r²SCAN+rVV10, r²SCAN, rev-vdW-DF2 and PBE0-D3(BJ), of which the last three may prefer other structures. The top and the products were also tried as a triplet and with opposed spins, in r²SCAN+rVV10.", "cells": "The film is modelled by 6 periodic cells, with no surface, which were chosen from 8 for a low energy and a wide gap. First the learned potential PET-MAD-S 1.6 quenched them from the melt at a median of about 60 K/ps, with springs to keep hot anions from pairing. r²SCAN, in an earlier build of our DFT code, then aged each by keeping whichever of over 100 local disturbances lowered it, and r²SCAN+rVV10 relaxed it to zero stress. This record uses 3 of them, with their atoms relaxed again in VASP.", "atoms_in_a_cell": {"Al": 21, "La": 21, "O": 63}, "check_against_measurements": "These reactions missed our check against the literature, which is thin, and covers only H₂O and H₂ at Si–O, Ge–O, Si–Si and Si–N. With zero-point energies, r²SCAN+rVV10's lowest energies of reaction were 0.5 to 1.6 eV under four measured enthalpies, in silica, a sodium silicate and amorphous silicon, with one sign right. That mean error of 1.1 eV, or 530% of their size, misses both our first mark of 35% and the looser 0.3 eV that replaced it. Looking afterwards, we found each measured value between our lowest and typical ones, so these quickly made cells' most strained bonds are probably weaker than those that such measurements see. Only two of three measured orders were right, as H₂ came out harder to free from silicon than from its nitride. Two barriers met their mark of 25% on average, which says little: H₂'s release from silicon was 36% too high, and SiO₂'s typical barrier for H₂O matched a value that a model only extrapolates from the growth of cracks.", "known_errors": "In 14 such reactions of small molecules, all four functionals put the top too low against CCSD(T), by 0.16 to 0.23 eV on average (12 to 18%). So their agreement doesn't bound the error, and a rate may be 10³ to 10⁴ times too high at 25 °C, though tunnelling would raise the true one. Their energies of reaction were 0.03 to 0.05 eV off (4 to 8%). At 26 bonds in films, none of them a sulphide or selenide, our second DFT code agreed in r²SCAN+rVV10 to about 0.01 eV (1 to 2%). So did a 2×2×2 mesh, but for In₂O₃ and silicon's Si–Si, where it was 0.05 to 0.08 eV higher (3 to 13%). The search can miss the molecule's lowest pose near a bond, which leaves a barrier too low. The rest is by the learned potential. In a cell twice as wide, tops moved by 0.05 eV on average (3%) and products by 0.08 eV (13%), mostly down. The choice of random bonds leaves a typical value unsure by about 0.2 eV (11% of a top, and 27% of an energy of reaction), and a lowest value depends on these cells' few most strained bonds. The search is less sure in a film with a metal. In three of six such cases, twice the effort found a top or products 0.3 to 0.4 eV lower (about half the lowest values' mean size). It moved medians by up to 0.4 eV (45% of their mean size) for H₂O, and by up to 1.9 eV (160%) for HBr in Al₂O₃, so a large molecule's typical values in a dense film mean little.", "definitions": "The molecule H–Y splits across one of the film's bonds M–X, to give M–Y and X–H. Here M is La, X is O, and Y is the molecule's F. At a metal, Y usually ends among several cations, of which M is only one and needn't be the nearest, so a film's different bonds can give much the same products. Energies over the free gas include the strain of making room in a cell of fixed volume, which a surface would spare, and which can outweigh the bonds' own energies in a dense film or for a large molecule. The molecule reacts alone, inside the film. A second molecule, a surface, a charge or a radical can lower the barrier greatly. Other reactions, as where H goes to an atom that isn't bonded to M, weren't searched, and may be easier or end lower. These products too may lie lower once they have moved further apart. The top is the path's highest saddle, and the barrier counts from the lowest minimum found before it, which is usually the intact molecule near the bond or bound to M. Its way through the film to that minimum isn't included, and may be the slower step. The potential also proposed other forms of the molecule and of the products near the path's two ends, and the ways between those and the path weren't followed. The energy of reaction is that of the products' lowest form found. Where the film relaxed lower once the gas was taken away, energies count from that. Rates are for one bond, by harmonic transition-state theory, with no tunnelling or back reaction. Only the molecule, M, X and X's own H vibrate, none more softly than 60 cm⁻¹. A prefactor goes with the barrier as given, and so holds the zero-point term. The rate at 1 bar is the rate once there times the chance that a molecule is there, in equilibrium with an ideal gas, and free energies have each gas at 1 bar. The film needn't last at these temperatures.", "search": "The cells have 413 such bonds. The potential searched 24 at random, and 24 more whose tops or products were their cell's lowest in a quicker look at the rest. At the random ones it found the molecule falling apart once it was put there at 15, the molecule splitting at another bond first at 6 and products that didn't last at 3. Those counts aren't DFT's.", "summary_eV": {"the lowest top over the free gas": {"note": "Of the 6 bonds studied, the molecule falls apart with no barrier once it's put there at 6. The lowest start with no barrier lies about 0.9 eV under the free gas, in r²SCAN+rVV10. By the potential, the molecule splits at another bond first at 6 of 24 random bonds, so it may have easier ways to react."}, "the barrier at the bond with the lowest top": {"note": "Of the 6 bonds studied, the molecule falls apart with no barrier once it's put there at 6. By the potential, the molecule splits at another bond first at 6 of 24 random bonds, so it may have easier ways to react."}, "the lowest energy of reaction": {"r²SCAN+rVV10": -2.62, "r²SCAN": -2.44, "rev-vdW-DF2": -2.29, "PBE0-D3(BJ)": -2.56, "note": "M and X stay bonded."}, "a typical top over the free gas": {"note": "Of the 3 typical bonds studied, the molecule falls apart with no barrier once it's put there at 3."}, "a typical barrier": {"note": "None is given at a metal, where it would mostly measure dragging a bound molecule from another cation to a crowded bond."}, "a typical energy of reaction": {"r²SCAN+rVV10": -1.02, "r²SCAN": -0.83, "rev-vdW-DF2": -0.79, "PBE0-D3(BJ)": -0.86, "note": "It's over 3 bonds. The potential found a path of this reaction's own at only 15 of 24 random bonds."}}, "methods_agree_on": {"the sign of the lowest energy of reaction": true, "the sign of a typical energy of reaction": true, "the order of their energies of reaction": true}, "bonds": [{"cell": 1, "atoms_M_and_X": [39, 48], "chosen_for": "being typical", "outcome": "Once put beside the bond, the molecule falls apart with no barrier. It was let go from a structure that the potential had relaxed with the molecule held together, which is no minimum, and which r²SCAN+rVV10 at 400 eV puts about 0.3 eV over the free gas. The products' lowest form is 0.66 eV under the path's own end. M and X are still bonded at the path's end, so any barrier to their parting isn't included.", "over_the_free_gas_and_the_bare_film_eV": {"products": {"r²SCAN+rVV10": -1.15, "r²SCAN": -0.95, "rev-vdW-DF2": -0.92, "PBE0-D3(BJ)": -0.97}}, "r²SCAN+rVV10": {"zero-point_energies_to_add_eV": {"products": 0.1}, "bare_film": {"M's_neighbours_Å": "O 2.43, O 2.47, O 2.50, O 2.53, O 2.57, O 2.63, O 2.69, O 2.77", "X's_neighbours_Å": "Al 1.76, La 2.40, La 2.50, La 2.50", "angles_at_X_from_M_degrees": [92, 98, 104], "distances_Å": {"M–X": 2.5}, "Bader_charges": {"M": 2.16, "X": -1.51}, "gap_at_Γ_eV": {"r²SCAN+rVV10": 3.95, "PBE0-D3(BJ)": 5.87}}, "products": {"distances_Å": {"M–X": 3.28, "M–Y": 2.39, "Y–H": 3.79, "X–H": 0.99}, "Bader_charges": {"M": 2.16, "X": -1.46, "Y": -0.82, "H": 0.6}, "Y's_neighbours_Å": "La 2.39, La 2.42, La 2.88", "other_bonds_changed": {"made": {"La–F(Y)": 2, "La–O": 2}, "parted": {"La(M)–O": 1}}, "gap_at_Γ_eV": {"r²SCAN+rVV10": 4.09, "PBE0-D3(BJ)": 6.02}}, "atoms_about_M_in_the_products_Å": "La(M) 0.00 0.00 0.00; O 2.29 -0.15 -0.40; F(Y) 0.05 1.93 -1.41; O 0.17 -2.15 -1.24; O -1.80 -0.75 1.57; O 0.78 -1.02 2.21; O -2.09 -0.69 -1.47; O -0.92 2.34 1.04; O(X) 2.03 2.45 0.77; O 1.51 0.05 -3.12; Al 0.48 3.40 1.00; La 2.41 0.88 2.67; La 2.41 2.05 -1.94; O -2.35 1.98 -2.74; H(H) 2.64 3.19 1.06; La -2.32 3.48 -0.89; O 0.69 4.60 -0.26; O 0.79 4.13 2.53; O 4.74 2.02 2.08; O 3.33 4.26 -1.57; Al 2.39 5.21 -0.44; O 3.30 5.01 1.05; La 5.25 3.66 0.34", "rates": {"25 °C": {"free_energy_of_reaction_eV": -0.64}, "400 °C": {"free_energy_of_reaction_eV": -0.08}, "900 °C": {"free_energy_of_reaction_eV": 0.64}}}}, {"cell": 2, "atoms_M_and_X": [29, 87], "chosen_for": "being typical", "no_result": "r²SCAN+rVV10 gave no result here. The products didn't come to rest."}, {"cell": 2, "atoms_M_and_X": [33, 59], "chosen_for": "being typical", "outcome": "Once put beside the bond, the molecule falls apart with no barrier. It was let go from a structure that the potential had relaxed with the molecule held together, which is no minimum, and which r²SCAN+rVV10 at 400 eV puts about 0.5 eV over the free gas.", "over_the_free_gas_and_the_bare_film_eV": {"products": {"r²SCAN+rVV10": -1.25, "r²SCAN": -1.05, "rev-vdW-DF2": -1.01, "PBE0-D3(BJ)": -1.09}}, "r²SCAN+rVV10": {"zero-point_energies_to_add_eV": {"products": 0.12}, "bare_film": {"M's_neighbours_Å": "O 2.22, O 2.50, O 2.50, O 2.51, O 2.73, O 2.88", "X's_neighbours_Å": "Al 1.77, La 2.45, La 2.50, La 3.05", "angles_at_X_from_M_degrees": [94, 98, 141], "distances_Å": {"M–X": 2.5}, "Bader_charges": {"M": 2.17, "X": -1.52}, "gap_at_Γ_eV": {"r²SCAN+rVV10": 4.14, "PBE0-D3(BJ)": 6.0}}, "products": {"distances_Å": {"M–X": 3.67, "M–Y": 2.64, "Y–H": 1.59, "X–H": 0.97}, "Bader_charges": {"M": 2.18, "X": -1.48, "Y": -0.82, "H": 0.64}, "Y's_neighbours_Å": "La 2.38, La 2.52, La 2.64", "other_bonds_changed": {"made": {"La(M)–O": 1, "La–O": 1, "La–F(Y)": 2}, "parted": {"La(M)–O": 1, "La–O": 2}}, "gap_at_Γ_eV": {"r²SCAN+rVV10": 4.15, "PBE0-D3(BJ)": 5.99}}, "atoms_about_M_in_the_products_Å": "La(M) 0.00 0.00 0.00; O -2.10 0.25 -0.58; O 0.68 -1.71 -1.38; F(Y) 2.28 0.39 -1.27; O -0.21 -2.14 1.71; O 2.29 -0.93 1.28; O 0.66 2.45 1.17; O -1.88 0.40 2.26; H(H) 2.33 1.97 -1.09; O(X) 1.94 2.84 -1.29; Al 2.10 -2.46 -2.13; Al 1.55 3.64 0.24; La 1.86 1.30 -3.58; O 3.95 1.15 1.25; La 4.39 -0.42 -0.50; O 3.04 -1.55 -3.39; O 3.14 3.92 1.12; O 1.11 5.18 -0.41; O 4.68 0.64 -2.83; O 3.05 3.27 -3.89; La 1.72 4.97 -2.80", "rates": {"25 °C": {"free_energy_of_reaction_eV": -0.72}, "400 °C": {"free_energy_of_reaction_eV": -0.14}, "900 °C": {"free_energy_of_reaction_eV": 0.59}}}}, {"cell": 2, "atoms_M_and_X": [33, 65], "chosen_for": "low products", "outcome": "Once put beside the bond, the molecule falls apart with no barrier. It was let go from a structure that the potential had relaxed with the molecule held together, which is no minimum, and which r²SCAN+rVV10 at 400 eV puts about 0.5 eV under the free gas. M and X stay bonded in the products.", "over_the_free_gas_and_the_bare_film_eV": {"products": {"r²SCAN+rVV10": -2.62, "r²SCAN": -2.44, "rev-vdW-DF2": -2.29, "PBE0-D3(BJ)": -2.56}}, "r²SCAN+rVV10": {"zero-point_energies_to_add_eV": {"products": 0.11}, "bare_film": {"M's_neighbours_Å": "O 2.22, O 2.50, O 2.50, O 2.51, O 2.73, O 2.88", "X's_neighbours_Å": "La 2.22, La 2.40, La 2.49", "angles_at_X_from_M_degrees": [118, 127], "distances_Å": {"M–X": 2.22}, "Bader_charges": {"M": 2.17, "X": -1.34}, "gap_at_Γ_eV": {"r²SCAN+rVV10": 4.14, "PBE0-D3(BJ)": 6.0}}, "products": {"distances_Å": {"M–X": 2.43, "M–Y": 2.36, "Y–H": 2.9, "X–H": 1.0}, "Bader_charges": {"M": 2.24, "X": -1.36, "Y": -0.82, "H": 0.62}, "Y's_neighbours_Å": "La 2.36, La 2.60, La 2.65", "other_bonds_changed": {"made": {"La–F(Y)": 2}}, "gap_at_Γ_eV": {"r²SCAN+rVV10": 4.3, "PBE0-D3(BJ)": 6.15}}, "atoms_about_M_in_the_products_Å": "La(M) 0.00 0.00 0.00; F(Y) -0.87 -2.11 -0.59; O(X) -2.36 0.19 -0.58; O 1.73 -1.05 -1.39; O 1.32 1.84 -1.01; O 0.29 2.04 1.44; H(H) -2.05 0.37 -1.51; O 1.59 -1.24 1.62; O -1.01 0.66 -2.80; O -2.26 -0.02 2.39; O -0.64 -2.97 2.22; O -2.17 3.00 -1.79; Al -1.44 2.33 -3.22; La -3.44 -2.20 -1.22; Al -1.30 -0.55 -4.03; La -3.90 2.07 -0.35; O -2.38 -1.73 -3.32; O 0.86 -3.97 -1.99; La -0.31 -4.55 0.13; O -2.01 -4.35 -1.40; O -5.11 -0.31 -1.23", "rates": {"25 °C": {"free_energy_of_reaction_eV": -2.1}, "400 °C": {"free_energy_of_reaction_eV": -1.53}, "900 °C": {"free_energy_of_reaction_eV": -0.79}}}}, {"cell": 2, "atoms_M_and_X": [35, 83], "chosen_for": "a low top", "outcome": "Once put beside the bond, the molecule falls apart with no barrier. It was let go from a structure that the potential had relaxed with the molecule held together, which is no minimum, and which r²SCAN+rVV10 at 400 eV puts about 0.9 eV under the free gas. M and X stay bonded in the products.", "over_the_free_gas_and_the_bare_film_eV": {"products": {"r²SCAN+rVV10": -2.08, "r²SCAN": -1.89, "rev-vdW-DF2": -1.8, "PBE0-D3(BJ)": -1.97}}, "r²SCAN+rVV10": {"zero-point_energies_to_add_eV": {"products": 0.11}, "bare_film": {"M's_neighbours_Å": "O 2.31, O 2.32, O 2.37, O 2.47, O 2.53, O 2.78", "X's_neighbours_Å": "Al 1.73, La 2.50, La 2.53, La 3.10", "angles_at_X_from_M_degrees": [96, 98, 174], "distances_Å": {"M–X": 2.53}, "Bader_charges": {"M": 2.14, "X": -1.53}, "gap_at_Γ_eV": {"r²SCAN+rVV10": 4.14, "PBE0-D3(BJ)": 6.0}}, "products": {"distances_Å": {"M–X": 2.87, "M–Y": 2.62, "Y–H": 1.78, "X–H": 0.98}, "Bader_charges": {"M": 2.16, "X": -1.47, "Y": -0.83, "H": 0.65}, "Y's_neighbours_Å": "La 2.41, La 2.62, La 2.66", "other_bonds_changed": {"made": {"La–F(Y)": 2}}, "gap_at_Γ_eV": {"r²SCAN+rVV10": 4.27, "PBE0-D3(BJ)": 6.11}}, "atoms_about_M_in_the_products_Å": "La(M) 0.00 0.00 0.00; O -1.72 0.32 -1.46; O -1.06 -1.15 1.73; O 1.17 -2.00 -0.37; O 1.10 0.73 -2.07; F(Y) -0.59 2.53 -0.32; O 2.18 0.66 1.56; H(H) -0.89 2.23 1.41; O(X) -0.38 1.86 2.16; Al 1.39 2.04 2.24; O -3.12 2.02 1.22; La -1.91 0.22 3.58; La -3.11 2.65 -1.16; O 1.92 3.49 1.48; O 1.92 3.65 -1.53; O 1.47 2.13 3.99; La 0.03 4.86 -0.29; Al -3.16 3.30 2.45; O -2.22 4.78 -0.42; O -1.96 4.65 2.51; La -0.45 3.81 4.29", "rates": {"25 °C": {"free_energy_of_reaction_eV": -1.56}, "400 °C": {"free_energy_of_reaction_eV": -0.99}, "900 °C": {"free_energy_of_reaction_eV": -0.25}}}}, {"cell": 3, "atoms_M_and_X": [23, 103], "chosen_for": "a low top", "outcome": "Once put beside the bond, the molecule falls apart with no barrier. It was let go from a structure that the potential had relaxed with the molecule held together, which is no minimum, and which r²SCAN+rVV10 at 400 eV puts about 0.8 eV under the free gas. M and X stay bonded in the products.", "over_the_free_gas_and_the_bare_film_eV": {"products": {"r²SCAN+rVV10": -2.11, "r²SCAN": -1.93, "rev-vdW-DF2": -1.78, "PBE0-D3(BJ)": -2.01}}, "r²SCAN+rVV10": {"zero-point_energies_to_add_eV": {"products": 0.12}, "bare_film": {"M's_neighbours_Å": "O 2.28, O 2.34, O 2.35, O 2.45, O 2.50, O 2.79", "X's_neighbours_Å": "La 2.26, La 2.37, La 2.51, La 2.79", "angles_at_X_from_M_degrees": [87, 127, 130], "distances_Å": {"M–X": 2.79}, "Bader_charges": {"M": 2.12, "X": -1.36}, "gap_at_Γ_eV": {"r²SCAN+rVV10": 4.15, "PBE0-D3(BJ)": 6.04}}, "products": {"distances_Å": {"M–X": 3.01, "M–Y": 2.65, "Y–H": 1.58, "X–H": 0.99}, "Bader_charges": {"M": 2.13, "X": -1.39, "Y": -0.86, "H": 0.66}, "Y's_neighbours_Å": "Al 1.82, La 2.65", "other_bonds_changed": {"made": {"Al–F(Y)": 1}}, "gap_at_Γ_eV": {"r²SCAN+rVV10": 4.25, "PBE0-D3(BJ)": 6.14}}, "atoms_about_M_in_the_products_Å": "La(M) 0.00 0.00 0.00; O 0.28 0.87 2.10; O -1.00 -1.89 -0.98; O 2.30 -0.30 -0.57; O 0.07 -1.88 1.51; O -0.98 1.52 -1.77; F(Y) -1.90 1.80 0.43; H(H) -2.50 0.55 1.19; O(X) -2.68 -0.41 1.30; Al -2.72 1.55 -1.17; La -2.07 -2.76 1.32; O -3.53 -2.45 -0.53; O -0.97 4.40 0.81; O -4.38 1.83 -0.34; La -4.89 -0.71 -0.04; La -3.42 -0.26 3.56; O -4.93 1.57 2.35", "rates": {"25 °C": {"free_energy_of_reaction_eV": -1.56}, "400 °C": {"free_energy_of_reaction_eV": -0.96}, "900 °C": {"free_energy_of_reaction_eV": -0.19}}}}, {"cell": 3, "atoms_M_and_X": [39, 55], "chosen_for": "being typical", "outcome": "Once put beside the bond, the molecule falls apart with no barrier. It was let go from a structure that the potential had relaxed with the molecule held together, which is no minimum, and which r²SCAN+rVV10 at 400 eV puts about 0.9 eV over the free gas.", "over_the_free_gas_and_the_bare_film_eV": {"products": {"r²SCAN+rVV10": -0.67, "r²SCAN": -0.48, "rev-vdW-DF2": -0.44, "PBE0-D3(BJ)": -0.53}}, "r²SCAN+rVV10": {"zero-point_energies_to_add_eV": {"products": 0.11}, "bare_film": {"M's_neighbours_Å": "O 2.31, O 2.47, O 2.51, O 2.59, O 2.59, O 2.63, O 2.75", "X's_neighbours_Å": "Al 1.79, La 2.43, La 2.48, La 2.59", "angles_at_X_from_M_degrees": [92, 99, 102], "distances_Å": {"M–X": 2.59}, "Bader_charges": {"M": 2.17, "X": -1.5}, "gap_at_Γ_eV": {"r²SCAN+rVV10": 4.15, "PBE0-D3(BJ)": 6.04}}, "products": {"distances_Å": {"M–X": 3.46, "M–Y": 2.39, "Y–H": 2.57, "X–H": 1.0}, "Bader_charges": {"M": 2.19, "X": -1.47, "Y": -0.82, "H": 0.64}, "Y's_neighbours_Å": "La 2.39, La 2.43, La 2.58", "other_bonds_changed": {"made": {"La–F(Y)": 2, "La–O": 1}, "parted": {"La–O": 1, "La(M)–O": 1}}, "gap_at_Γ_eV": {"r²SCAN+rVV10": 4.19, "PBE0-D3(BJ)": 6.07}}, "atoms_about_M_in_the_products_Å": "La(M) 0.00 0.00 0.00; O 1.46 1.79 -0.21; F(Y) -2.11 0.82 0.76; O 0.46 0.86 2.19; O -0.87 -1.41 1.81; O -0.23 -2.53 -0.48; O -1.20 1.41 -1.83; O(X) -3.17 -0.65 -1.21; Al -0.52 2.21 2.76; Al -2.82 0.86 -2.15; La -3.09 -1.25 1.56; H(H) -3.93 -0.32 -0.64; La -2.17 -2.89 -1.74; O -1.78 3.07 1.93; O -4.15 1.88 -1.74; O -4.86 0.21 0.72; La -3.98 2.21 1.88; O -3.08 0.37 -3.86; Al -6.43 0.49 0.00; O -6.65 -0.21 -1.58", "rates": {"25 °C": {"free_energy_of_reaction_eV": -0.15}, "400 °C": {"free_energy_of_reaction_eV": 0.44}, "900 °C": {"free_energy_of_reaction_eV": 1.19}}}}], "run_times": ["r²SCAN+rVV10 relaxation of the film alone, in VASP, 3 runs (105 atoms): 484 to 6,739 s each on 16 vCPUs (AMD EPYC, Intel Xeon).", "a search for the reaction's paths with the learned potential PET-MAD and D3(BJ), 3 runs (107 atoms): 3,218 to 6,810 s each on 8 vCPUs (AMD EPYC, Intel Xeon).", "r²SCAN+rVV10 search for the saddle and its two sides, in VASP, with the learned potential PET-MAD choosing the steps, 7 runs (107 atoms): 1,585 to 5,972 s each on 16 vCPUs (AMD EPYC, Intel Xeon).", "r²SCAN+rVV10 relaxation of the products, in VASP, with the learned potential PET-MAD choosing the steps, 7 runs (107 atoms): 444 to 1,094 s each on 16 vCPUs (AMD EPYC, Intel Xeon).", "single points in r²SCAN+rVV10, then rev-vdW-DF2, then r²SCAN, then PBE0-D3(BJ), in VASP, 10 runs (2 to 107 atoms): 238 to 10,398 s each on 16 vCPUs (AMD EPYC, Intel Xeon).", "r²SCAN+rVV10 vibrations of the reacting atoms, by finite differences, in VASP, 12 runs (105 to 107 atoms): 1,472 to 5,746 s each on 16 vCPUs (AMD EPYC, Intel Xeon).", "r²SCAN+rVV10 single points with no spin, opposed spins and as a triplet, in VASP, 6 runs (107 atoms): 1,637 to 2,734 s each on 16 vCPUs (AMD EPYC, Intel Xeon).", "r²SCAN+rVV10 relaxation of the film once the gas is taken out, in VASP, with the learned potential PET-MAD choosing the steps, 6 runs (105 atoms): 717 to 19,870 s each on 16 vCPUs (AMD EPYC, Intel Xeon).", "r²SCAN+rVV10 relaxation and vibrations of the free gas, in VASP (2 atoms): 341 s on 16 vCPUs (Intel Xeon)."]}